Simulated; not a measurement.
{"formula": "TiRhIrIn", "space_group": "F-43m", "property": "orbital make-up of the electronic states", "method": {"name": "r²SCAN, with Löwdin's projections of the states", "program": "our DFT code", "known_error": "In our tests on 61 crystals, our DFT code and VASP agreed within 0.05 eV on a centre and 1 point on a share nine times in ten, but another choice of orbitals often changes a share by 10 to 60% of itself, and typically moves a centre by 0.1 eV, or by 0.3 for an early metal's d and 0.7 for a metal's p."}, "notes": ["Our DFT code projects the states on free atoms' orbitals, made orthogonal by Löwdin's method, and our own script averages over energy, so counts and shares are approximate.", "A shell's centre is the mean energy of the middle 80% of its filled states, over all its element's atoms, and its marks are the means around their 10% and 90% points. Its count includes its share of the bonds, so a formally empty shell has one too.", "Energies are from the Fermi level, and states are counted down to −12 eV, or −17 for Ti 3d, In 5s and In 5p. A shell may have gaps between its marks, so its centre is a mean and needn't be a level. Weight in a distant band can pull a mark far out, and the centre too.", "Densities of states are of both spins, and are converged to about 5%, except beside narrow peaks and in dips. Those at the Fermi level are averaged over about 0.1 eV, so beside a steep edge they take in its tail.", "The rest of the states lies in shells that aren't named, such as most elements' outer s, or in no orbital, as between the atoms. Most metals' empty p shells aren't projected on, so their neighbours' counts and shares take in part of that weight.", "These states are calculated without spin–orbit coupling, which would split In 5p and Ir 5d.", "The remaining notes are on the crystal's structure and ground state.", "The magnetic orders were compared without spin–orbit coupling, which is strong on Rh, and can change which is lowest."], "caution": "The crystal's structure or ground state is in some doubt; see the notes after the results.", "values": {"filled_shells": {"Ti 3d": {"electrons_per_atom": 2.7, "centre_eV": -2.99, "lower_mark_eV": -5.4, "upper_mark_eV": -0.8}, "Rh 4d": {"electrons_per_atom": 8.4, "centre_eV": -3.17, "lower_mark_eV": -5.0, "upper_mark_eV": -1.6}, "Ir 5d": {"electrons_per_atom": 8.1, "centre_eV": -3.4, "lower_mark_eV": -5.1, "upper_mark_eV": -1.8}, "In 5s": {"electrons_per_atom": 1.1, "centre_eV": -7.36, "lower_mark_eV": -9.1, "upper_mark_eV": -2.6}, "In 5p": {"electrons_per_atom": 2.4, "centre_eV": -4.24, "lower_mark_eV": -6.5, "upper_mark_eV": -1.4}}, "states_at_the_fermi_level_per_eV_per_atom": 0.51, "mean_states_per_eV_per_atom_in_ranges_from_the_fermi_level": {"−1.5 to 0 eV": 0.29, "−0.3 to 0 eV": 0.39, "0 to 0.3 eV": 0.9, "0 to 1.5 eV": 1.23}, "shares_at_the_fermi_level_percent": {"Rh 4d": 31, "Ti 3d": 30, "Ir 5d": 24, "In 5p": 9, "In 5s": 1, "the rest": 5}, "states_at_the_fermi_level_per_eV_per_atom_of_its_element": {"Ti 3d": 0.61, "Rh 4d": 0.64, "Ir 5d": 0.49, "In 5s": 0.021, "In 5p": 0.19}}, "structure": {"cell": {"a": 6.31}, "sites": [["Ti", "4a", 0, 0, 0], ["Rh", "4c", 0.25, 0.25, 0.25], ["Ir", "4d", 0.75, 0.75, 0.75], ["In", "4b", 0.5, 0.5, 0.5]], "relaxed_in": "r²SCAN", "starting_structure": "a calculated one from the Alexandria database"}, "ground_state": {"method": "r²SCAN", "program": "our DFT code", "energy_above_hull_meV_per_atom": 70, "magnetic_order": "ferromagnetic"}, "notes_on_the_results": {"notes": ["Within 1.5 eV of the Fermi level the density of states, per eV and atom and averaged over about 0.1 eV, is highest (1.82) at +1.25 eV. Within 1.5 eV of the Fermi level it is lowest (0.099) at −0.85 eV.", "The remaining notes are on the crystal's structure and ground state.", "DFT often gives a metal weak moments that the real one lacks, so this one's may not be real."]}, "run_times": {"this_property": ["Our DFT code, r²SCAN single point with density of states (4 atoms, 10×10×10 k-mesh, 18×18×18 k-mesh for the density of states, spin-polarised): 51 s on 4 vCPUs (Intel Xeon)."]}}